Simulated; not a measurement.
{"formula": "AgAl0.875Ga0.125Se2", "space_group": "I-42d", "property": "random alloy", "of": {"alloy": "AgAl1-xGaxSe2", "x": 0.125}, "method": {"name": "r²SCAN on a special quasirandom cell of 96 atoms, at 0 K and without the entropy of mixing; the gap is HSE06's without spin–orbit coupling, self-consistent on one k-point, plus what a dense mesh adds in the end members, and with degenerate band edges averaged", "program": "The DFT code, and icet 4.0 for the arrangement", "known_error": "In our tests on 14 alloys of tetrahedral semiconductors, the gap (with spin–orbit coupling, where that was calculated) was on average 0.2 eV narrower than the measured one (mostly at low temperature); and six alloys' interaction parameters lay on average 0.03 eV from those fitted to phase diagrams, usually above."}, "notes": ["The gap with spin–orbit coupling is HSE06's, less the 0.03 eV that the coupling takes from the end members' gaps in r²SCAN, in proportion.", "In our tests two codes' mixing energies differed by up to 1.3 meV per atom, which here would be 0.05 eV in the interaction parameter.", "The cell holds only 3 Ga atoms, so it is a rough stand-in for a random alloy, above all for the bowing.", "The distances are means over each shared site's 4 nearest atoms.", "The formation energy is relative to fcc Ag, fcc Al, α-Ga and trigonal Se."], "structure": {"cell": {"a": 6.005, "c": 10.936}, "sites": [["Ag", "4a", 0, 0, 0], [{"Al": 0.875, "Ga": 0.125}, "4b", 0, 0, 0.5], ["Se", "8d", 0.2868, 0.25, 0.125]], "relaxed_in": "r²SCAN", "starting_structure": "one between the relaxed AgAlSe2 and AgGaSe2, both begun in the structure of AgAlSe2, which is a measured one from the Crystallography Open Database"}, "values": {"band_gap_eV": 2.16, "band_gap_with_spin_orbit_eV": 2.13, "gap_type": "direct", "valence_top_at": "Γ", "conduction_bottom_at": "Γ", "bowing_at_this_x_eV": 0.32, "end_members_gaps_in_this_structure_eV": {"AgAlSe2": 2.31, "AgGaSe2": 1.4}, "mixing_energy_meV_per_atom": 0.3, "interaction_parameter_eV_per_shared_site": 0.013, "formation_energy_eV_per_atom": -0.715, "density_g_per_cm3": 5.02, "volume_Å3_per_atom": 24.65, "volume_above_vegards_law_percent": 0.0, "mean_nearest_neighbour_distances_Å": {"Al–Se": 2.4, "Ga–Se": 2.42}}, "ground_state": {"method": "r²SCAN", "program": "dft", "energy_above_hull_meV_per_atom": 0}, "notes_on_the_results": {"notes": ["The structure is the supercell's average, in AgAlSe2's symmetry, and the atoms lie up to 0.04 Å from its sites. A learned potential took the relaxation's first steps, and DFT finished it."]}, "run_times": {"this_property": ["r²SCAN single point, 2 runs (8 atoms): 7 s (200 k-points) and 8 s (75 k-points, spin-polarised) on 4 vCPUs (AMD EPYC).", "r²SCAN relaxation (8 atoms, 75 k-points, 3 steps): 5 s on 4 vCPUs (AMD EPYC).", "r²SCAN single point with band energies, 2 runs (8 atoms, 75 k-points): 4 s (bands at 3 k-points) and 8 s (bands at 49 k-points) on 4 vCPUs (AMD EPYC).", "The learned potential PET-MAD, first guess at the structure, which DFT may not use (8 atoms): 13 s on 4 vCPUs (Intel Xeon).", "r²SCAN single point, 5 runs (8 atoms): from 11 s (200 k-points) to 21 s (96 k-points) on 4 vCPUs (AMD EPYC), summing to 77 s.", "r²SCAN relaxation (8 atoms, 5×5×5 k-mesh, 4 steps): 15 s on 4 vCPUs (AMD EPYC).", "r²SCAN relaxation (96 atoms, 2×2×2 k-mesh, 4 steps): 2.0 min on 16 vCPUs (AMD EPYC).", "r²SCAN single point with band energies, 4 runs (8 atoms): from 9 s (12 k-points, bands at 4 k-points) to 21 s (5×5×5 k-mesh, bands at 70 k-points) on 4 vCPUs (AMD EPYC), summing to 50 s.", "r²SCAN single point with band energies (96 atoms, 1 k-point, bands at 9 k-points): 81 s on 16 vCPUs (AMD EPYC).", "The learned potential PET-MAD, relaxations of the shaken end members, with the choice of their supercell (96 atoms): 47 s on 4 vCPUs (AMD EPYC).", "HSE06 single point with band energies, 4 runs (8 atoms, bands at 4 k-points): from 21 s (12 k-points) to 28 s (75 k-points) on 16 vCPUs (AMD EPYC), summing to 93 s.", "icet and the learned potential PET-MAD, search for a special quasirandom structure, and its relaxation to start DFT from (96 atoms): 32 s on 4 vCPUs (AMD EPYC).", "r²SCAN+SOC single point with band energies, 2 runs (8 atoms, 12 k-points, bands at 4 k-points): 22 to 23 s each on 4 vCPUs (AMD EPYC).", "HSE06 single point with unfolded bands (96 atoms, 1 k-point, bands at 3 k-points): 36 min on 32 vCPUs (AMD EPYC).", "Together these used 21 vCPU-hours.", "Its runs, timed or not, include those on its pure end members."]}}